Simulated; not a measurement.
{"step": "Al(N(CH3)2)2(Cp)* → Al(N(CH3)2)(Cp)* + N(CH3)2*", "abbreviations": {"Cp": "cyclopentadienyl, C5H5"}, "face": "RuAl(100)", "about": "Part of a network of reactions for the thermal atomic layer deposition of RuAl on itself. The slab was cut from the crystal at rev-vdW-DF2's lattice (a = 2.993 Å), and is 8.8 Å thick, with its lowest 57% of atoms held and Al outermost. In rev-vdW-DF2 it had the lowest surface energy of 8 endings of 5 low-index faces that aren't polar, each in its smallest cell, at chemical potentials midway between those of the film's equilibria with its two neighbouring solids. In rev-vdW-DF2's tests of this slab with Cl, CO and an adatom, a finer k-mesh than the energies' moved an energy of adsorption by up to 0.02 eV (0.9%), a wider cell (where the site was the same) by 0.02 eV (0.9%), and more held layers by 0.02 eV (1.2%), where the percentages are of those energies' mean size.", "method": "Plane-wave PAW DFT in our DFT code. rev-vdW-DF2 made the structures and vibrations, from starts that learned potentials proposed, and r²SCAN+rVV10, optB88-vdW and RPBE are single points on those structures. optB88-vdW is close kin to rev-vdW-DF2, so their agreement shows little, and RPBE has no dispersion, so it binds large fragments too weakly. A star marks what is adsorbed. Each fragment is alone in its cell on a clean face, where a film that grows is crowded and rough. Energies are electronic, with no zero-point energy unless they say so. The slab is Al72Ru54, with its lowest 72 atoms held, in a cell of 1.61 nm² by 27.5 Å, with a dipole correction. Its k-mesh is 2×2 shifted for structures and 3×3 for energies, which are extrapolated from a Gaussian smearing of 0.2 eV. Each energy had a search for lower electronic states. rev-vdW-DF2's also tested for a magnet, and the other methods have spin only where it found one. Wavenumbers are with the slab held still, so by the reduced mass the stretch of a bond to one of its atoms is too low, by up to about half where that atom is much the lighter. Reactants and products are each at their lowest found, and apart, from runs that aren't among those timed here. Free molecules and solids were relaxed in rev-vdW-DF2 too, in cells and meshes of their own, and each method has one cutoff for them and the slab. Atoms count as bonded within 1.22 times the sum of their covalent radii plus 0.1 Å, and hollows of different stacking aren't told apart.", "search": "The learned potential PET-MAD began 18 scans and 40 guesses with the bonds half made, and refined the lowest, which it also tried at 24 other places. Another learned potential climbed from 32 copies of the lowest tops. DFT tried 2 of the lowest paths, and a lower one may exist. Moves between sites and conformers are taken to be faster than the step. One calculator jumped between all these structures, which is the likely cause of any warning on its trajectory's energy.", "known_errors": ["Against 15 barriers of small molecules on Ru, Rh, Ir and NiAl, derived from measurements (three are those of functionals that match molecular beams, one of them RPBE), the mean absolute error was 0.41 eV (46% of the mean size) in rev-vdW-DF2, 0.50 (55%) in r²SCAN+rVV10, 0.35 (39%) in optB88-vdW and 0.16 (18%) in RPBE. On average rev-vdW-DF2 put the 7 from the gas 0.56 eV (77%) too low, the 5 splittings on the surface 0.29 eV (31%) too low and the 3 recombinations 0.28 eV (22%) too high. In rev-vdW-DF2, 29 differences between them of over 0.2 eV (0.87 on average) were 58% off, and 86% had the right sign. So rev-vdW-DF2 missed our pass mark (0.2 eV and 25%, with differences under 50% off and 85% right in sign). RPBE met it. Trends between faces are barely tested. No measured case had a halogen, a precursor or a large ligand, or was on Mo or a silicide.", "In all 26 whole reactions that were checked against tabulated enthalpies (of metal halides, carbonyls and RuO₄), all four methods put the way from the gaseous precursor to the film too far uphill, by a mean 1.6 to 1.9 eV a molecule (47% to 57% of the mean size). Their spread doesn't show this error, and how it's shared among the steps is unknown.", "A random 162 steps were searched again on PET-MAD alone, about three times as hard and from another seed. In rev-vdW-DF2 its top was over 0.1 eV lower (about 14% of a typical barrier) in 24, and that much higher in 11. Only 10 of the lower ones were converged saddles that lead to the products, and those were at most 0.5 eV lower.", "As a test of the program alone, VASP made r²SCAN+rVV10 single points on the same structures for 1099 steps of smaller fragments without spin. Its barriers differed from our DFT code's by a mean 0.004 eV (0.6% of their mean size), and by at most 0.03."], "outcome": "The top is a saddle that was converged on DFT's forces, with a negative curvature along its mode. DFT relaxations from its two sides gave the structures before and after it. Those could stop at 0.05 eV/Å, so either may be a shelf and no true minimum.", "top_above_the_reactants_eV": {"rev-vdW-DF2": 0.85, "r²SCAN+rVV10": 0.96, "optB88-vdW": 0.81, "RPBE": 0.71, "range": "0.25 eV, 30% of their mean size (0.15 eV without RPBE)"}, "top_above_the_free_molecule_eV": {"rev-vdW-DF2": -2.31, "r²SCAN+rVV10": -2.19, "optB88-vdW": -2.4, "RPBE": -0.34, "range": "2.06 eV, 114% of their mean size (0.21 eV without RPBE)", "signs": "agree"}, "reaction_energy_eV": {"rev-vdW-DF2": 0.59, "r²SCAN+rVV10": 0.62, "optB88-vdW": 0.57, "RPBE": 0.13, "range": "0.49 eV, 103% of their mean size (0.05 eV without RPBE)", "signs": "agree"}, "rates": {"about": "By transition-state theory, at kT/h over the highest in free energy of the top and the two sides, with no tunnelling, diffusion or count of equivalent paths. Where two fragments meet, a constant is per site, and is to be multiplied by both coverages. The adsorbate's atoms vibrate harmonically on a rigid slab, with imaginary modes and those under 50 cm⁻¹ raised to that, which understates the entropy of what is loosely bound.", "°C": [200, 300, 400], "forward": {"rev-vdW-DF2_zero_point_change_to_the_top_eV": -0.05, "rev-vdW-DF2_prefactor_over_the_top_at_300_°C_per_s": "1.9e+13", "log10_rate_constant_per_s": {"rev-vdW-DF2": [4.7, 6.2, 7.3], "r²SCAN+rVV10": [3.5, 5.3, 6.5], "optB88-vdW": [5.2, 6.6, 7.7], "RPBE": [6.2, 7.5, 8.4], "range": [2.7, 2.2, 1.9], "range_without_RPBE": [1.7, 1.3, 1.2]}}, "backward": {"rev-vdW-DF2_zero_point_change_to_the_top_eV": -0.08, "rev-vdW-DF2_prefactor_over_the_top_at_300_°C_per_s": "3.5e+11", "log10_rate_constant_per_s": {"rev-vdW-DF2": [9.6, 9.9, 10.2], "r²SCAN+rVV10": [8.7, 9.2, 9.5], "optB88-vdW": [9.8, 10.1, 10.3], "RPBE": [6.2, 7.1, 7.8], "range": [3.6, 3.0, 2.5], "range_without_RPBE": [1.1, 0.9, 0.8]}}, "from_the_gas": {"about": "Of an ideal gas that is trapped at every collision, and then either leaves or takes this step, on 15 sites a nm².", "collisions_per_site_and_s_at_10_Pa": [6000.0, 5500.0, 5000.0], "log10_chance_per_collision": {"rev-vdW-DF2": [0.0, 0.0, 0.0], "r²SCAN+rVV10": [0.0, 0.0, 0.0], "optB88-vdW": [0.0, 0.0, 0.0], "RPBE": [-4.6, -5.3, -5.7], "range": [4.6, 5.3, 5.7], "range_without_RPBE": [0.0, 0.0, 0.0]}}}, "in_rev-vdW-DF2": {"apart": {"Al(N(CH3)2)2(Cp)*": "Al to 3 Al and 1 Ru; N to 1 Al (×2); C to 1 Al (×3)", "Al(N(CH3)2)(Cp)*": "Al to 4 Al and 1 Ru; N to 1 Al", "N(CH3)2*": "N to 2 Al"}, "along_the_path": {"before": {"eV_against_the_top_on_the_structures_mesh": -0.7, "parting_Al1–N15_Å": 2.01, "bonded": "Al to 4 Al and 1 Ru; N to 1 Al (×2); C to 1 Al (×2)"}, "top": {"eV_against_the_top_on_the_structures_mesh": 0.0, "parting_Al1–N15_Å": 3.14, "bonded": "Al to 4 Al and 1 Ru; N to 1 Al (×2); C to 1 Al (×2)"}, "after": {"eV_against_the_top_on_the_structures_mesh": -0.29, "parting_Al1–N15_Å": 3.79, "bonded": "Al to 4 Al and 1 Ru; N to 1 Al; N to 2 Al; C to 1 Al (×2)"}}, "at_the_top": {"bonds_to_the_slab_Å": {"Al1–Ru(s)": [2.52], "Al1–Al(s)": [2.57, 2.69, 2.82, 2.88], "N6–Al(s)": [2.03], "N15–Al(s)": [1.94], "C22–Al(s)": [2.08], "C24–Al(s)": [2.15]}, "own_bonds_Å": {"Al1–N6": 1.98, "C2–N6": 1.48, "N6–C7": 1.47, "C11–N15": 1.45, "N15–C16": 1.46, "C20–C22": 1.49, "Al1–C24": 2.39, "C22–C24": 1.58, "Al1–C26": 1.98, "C24–C26": 1.57, "C20–C28": 1.36, "C26–C28": 1.49}, "bader_charge_e": -1.85, "bader_charges_e": {"Al1": 1.96, "C2": 0.3, "N6": -1.49, "C7": 0.3, "C11": 0.34, "N15": -1.36, "C16": 0.33, "C20": -0.12, "C22": -0.54, "C24": -0.68, "C26": -0.61, "C28": -0.07}, "work_function_eV": {"clean": 3.39, "with_it": 3.32}, "d_band_centre_of_the_bonded_atoms_when_clean_eV": -1.23, "largest_move_of_a_slab_atom_Å": 0.4, "wavenumbers_cm-1": "121i 79 90 104 107 129 139 156 166 178 186 204 224 228 249 253 257 270 282 290 298 317 367 423 431 478 510 543 600 685 710 763 798 838 877 887 902 922 927 973 996 1022 1024 1028 1068 1075 1078 1101 1110 1123 1133 1137 1199 1202 1202 1208 1315 1375 1378 1396 1398 1406 1412 1417 1434 1435 1440 1449 1455 1510 2831 2835 2845 2857 2863 2872 2875 2879 2913 2923 2928 2947 2969 3011 3029 3042 3065", "structure_Å": "Al1 0.00 0.00 1.66; C2 -1.34 -2.25 2.97; H3 -1.33 -1.82 3.99; H4 -2.23 -1.89 2.45; H5 -1.43 -3.35 3.07; N6 -0.13 -1.90 2.22; C7 1.03 -2.48 2.93; H8 0.90 -3.58 3.02; H9 1.13 -2.06 3.95; H10 1.96 -2.29 2.38; C11 -4.01 -0.08 2.86; H12 -3.57 -0.49 3.79; H13 -4.44 -0.93 2.29; H14 -4.87 0.56 3.16; N15 -3.05 0.65 2.06; C16 -2.54 1.77 2.85; H17 -1.99 1.43 3.75; H18 -1.86 2.40 2.26; H19 -3.37 2.42 3.20; C20 2.44 2.92 2.60; H21 2.84 3.94 2.67; C22 3.26 1.77 2.14; H23 4.15 1.62 2.78; C24 2.25 0.55 2.25; H25 2.71 -0.28 2.80; C26 0.98 1.11 2.98; H27 0.80 0.72 4.00; C28 1.18 2.58 2.99; H29 0.44 3.29 3.37; Ru(s) -0.24 0.00 -0.85; Al(s) -0.21 2.26 -0.02; Al(s) -2.52 0.13 0.27; Al(s) -0.22 -2.26 0.22; Al(s) 2.09 0.04 0.17; Al(s) 3.96 2.09 0.21"}}, "notes": ["Whatever has over nine atoms other than H is in a wider cell than the rest. Each energy is taken against its own cell's clean slab.", "No barrier was sought between the gas and its adsorbed state."], "doubts": ["Some of these results are doubtful; see the notes after them."], "notes_on_the_results": {"doubts": ["Al(N(CH3)2)2(Cp)* has a ring that lies on the slab, and holds its Al by only one carbon, so it's well on the way to splitting."]}, "run_times": ["a search for a fragment's poses with the learned potential PET-MAD (155 atoms): 1,581 s on 16 vCPUs (AMD EPYC).", "a search for a step's saddles with the learned potential PET-MAD (155 atoms): 1,913 s on 16 vCPUs (AMD EPYC).", "rev-vdW-DF2 search for a saddle and its ends in our DFT code, with the learned potential PET-MAD choosing the steps, 2 runs (155 atoms): 528 to 698 s each on 16 vCPUs (AMD EPYC).", "rev-vdW-DF2 relaxation of a slab in our DFT code (126 atoms): 84 s on 16 vCPUs (AMD EPYC).", "rev-vdW-DF2 single point on a slab in our DFT code, with a search for lower electronic states, 3 runs (126 to 155 atoms): 52 to 442 s each on 16 vCPUs (AMD EPYC).", "r²SCAN+rVV10 single point on a slab in our DFT code, with a search for lower electronic states, 2 runs (126 to 155 atoms): 218 to 325 s each on 16 vCPUs (AMD EPYC).", "optB88-vdW single point on a slab in our DFT code, with a search for lower electronic states, 2 runs (126 to 155 atoms): 91 to 152 s each on 16 vCPUs (AMD EPYC, Intel Xeon).", "RPBE single point on a slab in our DFT code, with a search for lower electronic states, 2 runs (126 to 155 atoms): 63 to 126 s each on 16 vCPUs (AMD EPYC, Intel Xeon).", "searches for saddles and their ends with a learned potential, and not DFT (155 atoms): 22 s on one shared H100.", "rev-vdW-DF2 force constants of an adsorbate by finite differences in our DFT code, 5 runs (155 atoms): 836 to 1,439 s each on 16 vCPUs (AMD EPYC)."]}